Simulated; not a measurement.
{"what": "Modifying a surface, as before an etch: added Cl, on bare Pd(110)", "coverage": "12 Cl atoms in the cell, which is 14.0 per nm², or 3/2 for each (1×1) cell of the unreconstructed face", "series": "The coverage changes, through 1, 2, 4, 6, 8, 12 and 16 in the cell.", "method": "Plane-wave PAW DFT in our DFT code, with a smooth cutoff centred on 570 eV, a shifted 3×4 mesh, a dipole correction, and Gaussian smearing of 0.2 eV, extrapolated to zero. Slabs and gases were relaxed in r²SCAN+rVV10. RPBE and rev-vdW-DF2 are single points on the r²SCAN+rVV10 structures and lattice, and of those only rev-vdW-DF2 has dispersion. The cell keeps the untreated lattice, so a modified layer can be strained. Energies have no zero-point, thermal or spin–orbit terms, and none is a barrier. Each slab's energy had a search for lower electronic states, spin-polarised ones included. Each gas is the lowest of a few shapes, in each functional's own lowest spin, which needn't be the measured ground state.", "starting_surface": "Pd₆₄, over 85.6 Å². The slab was cut from the bulk crystal, with 8 atomic layers. The lowest 3 are held at the bulk's places.", "search": "Basin hopping with short anneals, on the learned potentials PET-MAD-XS and PET-MAD-S (1.6), which have no spin, tried 17,695 structures, with the added atoms on the surface, in its bonds and beneath it. From the lowest, 200 more were tried on another learned potential. The lowest structures on like materials were also tried here, first on a learned potential. The surface's own atoms could move, but none was added or lost. A structure didn't count if a molecule had come off, if two like added atoms had bonded, if one lay among the held atoms, or if it stood over 6 Å above the starting top. DFT calculated 20 of them and relaxed 7, with PET-MAD-S choosing the optimiser's steps. The lowest in this cell needn't be the real surface's form, nor one that it can reach.", "known_errors": "This kind's check against measurements passed for structures, and missed for energies and levels. In r²SCAN+rVV10, 25 bond lengths of adatoms on metals, Si and Ge were off by a mean 1.3% (0.03 Å), and the commonest site was right in all 30 layers, though for I on Ni(100) the lowest structure was a rebuilt one, and not the measured overlayer. It overbound H, O, Cl and I on metals by a mean 12% of the bond to the free atom (0.41 eV in 14 cases, against a mark of 8%), and by 28% in the four with a halogen. On those 14, rev-vdW-DF2 erred by 12% and RPBE by 5%. They take the lowest calculated coverage, which can be below the measured one. In r²SCAN+rVV10, eight changes of a work function, ionisation energy or electron affinity were off by a mean 38% (0.51 eV, against a mark of 25%), and 11 of 12 measured signs were right. The largest error was 87% (2.6 eV), for O on diamond, where the search found a rebuilt layer that the real surface needn't have. Against nine measured enthalpies of reactions among main-group gases, the bare electronic energies were off by a mean 2% (0.16 eV) in r²SCAN+rVV10, 8% in RPBE, 5% in rev-vdW-DF2 and 2% in HSE06. Against four of tungsten's fluorides, which also lack spin–orbit coupling, r²SCAN+rVV10 overbound by a mean 7% (0.9 eV). Removal energies haven't been checked against measurements, and aren't etch rates. They can jump by several eV between coverages, with how well the hole heals. Of about 1,600 whose remaining atoms another calculation also reached, a fifth were over 10% lower with the rest in its lowest known form. RPBE's removal energies can be far below the others'. In one test each on Si, TiN and HfO₂, relaxing the slabs in RPBE at its own volume raised them by 1, 5 and 19% (up to 0.65 eV), which closed under a fifth of that difference. A second search, twice as hard and from another seed, ended over 0.05 eV a cell above or below the first in 3 of 78 plain overlayers, and in 33 of 76 rebuilt layers. Those 33 differed by a median 3% of the mean reaction energy (0.04 eV), and four by over 10%. On the same structures and one k-point, VASP differed from our DFT code by a mean 0.7% in both 173 reaction energies (0.01 eV) and 100 removal energies (0.03 eV). Lower structures can still have been missed. A rebuilt layer's shift of levels depends on the structure that its search ended in, which all the methods share. In 76 such layers a second search moved it by a mean 22% (0.24 eV) in r²SCAN+rVV10, and by up to 2 eV, with a change of sign. It moved 78 plain overlayers' shifts by a mean 4%, and seven of those by 0.05 to 0.5 eV.", "doubts": ["Some of these results are doubtful; see the notes after them."], "lowest_structure_in_r²SCAN+rVV10": "Back bonds broken in the cell: 26. Added atoms that lie beneath a neighbour: 8. Atoms other than H, N, O, S and halogens that lie over 1.2 Å from the starting places that they best match: 4 Pd (up to 4.2 Å; 4 lifted by over 1.5 Å, and at most 3.0).", "reaction_energies_eV (negative is downhill)": [{"reaction": "1/2 Cl₂(g) → Cl(surface)", "mean_from_the_starting_surface": {"r²SCAN+rVV10": -1.48, "RPBE": -0.89, "rev-vdW-DF2": -1.3}, "methods_on_its_sign": "they agree", "mean_from_8_to_12_in_the_cell": {"r²SCAN+rVV10": -0.96, "RPBE": -0.64, "rev-vdW-DF2": -0.83}}, {"reaction": "Cl(g) → Cl(surface)", "mean_from_the_starting_surface": {"r²SCAN+rVV10": -2.79, "RPBE": -2.18, "rev-vdW-DF2": -2.71}, "methods_on_its_sign": "they agree"}, {"reaction": "HCl(g) → Cl(surface) + 1/2 H₂(g)", "mean_from_the_starting_surface": {"r²SCAN+rVV10": -0.52, "RPBE": 0.02, "rev-vdW-DF2": -0.44}, "methods_on_its_sign": "too near zero to tell"}], "taking_off_an_atom": {"about": "The energy to take one atom of the surface into the gas, alone or with ligands from within 5 Å. PET-MAD-S ranked up to 12 unlike atoms that have enough within that reach, mostly with only their own and the nearest others, and DFT relaxed what the easiest of those left behind. That had no further search, so each value is an upper bound on its reaction's energy in this cell. A lone atom was taken from a modified site. Bonds and moves are net changes, since a like atom can drop into the hole. Only these products were tried.", "from_this_surface": [{"leaves_as": "Pd(g)", "its_unpaired_electrons_in_r²SCAN+rVV10": 0, "energy_eV": {"r²SCAN+rVV10": 4.91, "RPBE": 3.53, "rev-vdW-DF2": 4.49}, "methods_on_the_sign": "they agree", "bonds_cut": {"Pd–Pd": 6, "Pd–Cl": 2}, "net_bonds_gained_by_the_rest": {"Pd–Cl": 2}, "atoms_tried": 4, "largest_move_of_the_rest_Å": 1.1, "doubts": ["Some of these results are doubtful; see the notes after them."], "notes_on_the_results": {"doubts": ["It's magnetic in r²SCAN+rVV10 (24.9 μB over all atoms) but hardly or not at all in RPBE, so that may be r²SCAN's known excess of magnetism.", "In r²SCAN+rVV10 the program warned of: unconfirmed state.", "In RPBE the program warned of: unconfirmed state.", "In rev-vdW-DF2 the program warned of: unconfirmed state."]}}, {"leaves_as": "PdCl₂(g)", "its_unpaired_electrons_in_r²SCAN+rVV10": 2, "energy_eV": {"r²SCAN+rVV10": 3.96, "RPBE": 2.24, "rev-vdW-DF2": 3.7}, "methods_on_the_sign": "they agree", "bonds_cut": {"Pd–Cl": 4}, "net_bonds_gained_by_the_rest": {"Pd–Pd": 1, "Pd–Cl": -1}, "its_ligands": "It had 2 of its 2 ligands already.", "atoms_tried": 4, "largest_move_of_the_rest_Å": 0.89, "doubts": ["Some of these results are doubtful; see the notes after them."], "notes_on_the_results": {"doubts": ["It's magnetic in r²SCAN+rVV10 (25.6 μB over all atoms) but hardly or not at all in RPBE, so that may be r²SCAN's known excess of magnetism.", "In r²SCAN+rVV10 the program warned of: unconfirmed state.", "In RPBE the program warned of: unconfirmed state.", "In rev-vdW-DF2 the program warned of: unconfirmed state."]}}], "from_the_starting_surface": [{"leaves_as": "Pd(g)", "its_unpaired_electrons_in_r²SCAN+rVV10": 0, "energy_eV": {"r²SCAN+rVV10": 4.77, "RPBE": 3.22, "rev-vdW-DF2": 4.26}, "methods_on_the_sign": "they agree", "bonds_cut": {"Pd–Pd": 7}, "atoms_tried": 3, "largest_move_of_the_rest_Å": 0.07, "doubts": ["Some of these results are doubtful; see the notes after them."], "notes_on_the_results": {"doubts": ["It's magnetic in r²SCAN+rVV10 (25.8 μB over all atoms) but hardly or not at all in RPBE, so that may be r²SCAN's known excess of magnetism.", "In r²SCAN+rVV10 the program warned of: unconfirmed state.", "In RPBE the program warned of: unconfirmed state.", "In rev-vdW-DF2 the program warned of: unconfirmed state."]}}]}, "the_modified_layer": {"about": "All in r²SCAN+rVV10, as means over each group. For the surface's own atoms, two numbers are the values before and after the modification. Bonds are judged by distance. A back bond joins two of the starting surface's atoms, other than H and terminal groups, and counts as broken once it's 25% longer or another atom has gone into it. ICOHP (more negative for a stronger covalent bond, and not a bond energy) and the bond order ICOBI come from our DFT code's own, still provisional projection, and compare only between bonds of the same elements. Bader's charges are left out where their basins are in doubt. Löwdin's depend on the projection, and show only trends.", "added_atoms": [{"atoms": "4 Cl, bonded to 2 Pd, with at least one of those over 0.6 Å above it", "height_over_those_Å": 0.64, "Bader_charge_e": -0.39, "Löwdin_charge_e": -0.28, "Cl–Pd": {"length_Å": 2.346, "range_Å": [2.31, 2.4], "ICOHP_eV": -2.25, "ICOBI": 0.36}}, {"atoms": "4 Cl, bonded to 2 Pd", "height_over_those_Å": 1.22, "Bader_charge_e": -0.36, "Löwdin_charge_e": -0.25, "Cl–Pd": {"length_Å": 2.344, "ICOHP_eV": -2.39, "ICOBI": 0.41}}, {"atoms": "2 Cl, bonded to 4 Pd, with at least one of those over 0.6 Å above it", "height_over_those_Å": 0.75, "Bader_charge_e": -0.38, "Löwdin_charge_e": -0.2, "Cl–Pd": {"length_Å": 2.477, "range_Å": [2.32, 2.62], "ICOHP_eV": -1.49, "ICOBI": 0.21}}, {"atoms": "2 Cl, bonded to 3 Pd, with at least one of those over 0.6 Å above it", "height_over_those_Å": 0.49, "Bader_charge_e": -0.41, "Löwdin_charge_e": -0.27, "Cl–Pd": {"length_Å": 2.462, "range_Å": [2.36, 2.53], "ICOHP_eV": -1.65, "ICOBI": 0.25}}], "lowest_and_highest_added_atom_over_the_starting_top_Å": [0.43, 4.01], "mean_distance_to_the_nearest_like_added_atom_Å": {"Cl": 3.22}, "the_surface's_atoms": [{"atoms": "6 Pd, bonded to 1 Cl of the added atoms", "rise_Å": -0.02, "Bader_charge_e": [0.0, 0.12], "change_of_Löwdin_charge_e": 0.09, "size_of_the_Hirshfeld_moment_μB": [0.41, 0.39], "back_bonds_an_atom": {"before": 11.0, "kept": 9.0, "broken": 2.0}, "kept_back_bonds": {"to": "Pd", "length_Å": [2.753, 2.761], "ICOHP_eV": [-0.87, -0.88], "ICOBI": [0.149, 0.156]}}, {"atoms": "4 Pd, bonded to 2 Cl of the added atoms", "rise_Å": 0.04, "Bader_charge_e": [-0.02, 0.23], "change_of_Löwdin_charge_e": 0.19, "size_of_the_Hirshfeld_moment_μB": [0.42, 0.39], "back_bonds_an_atom": {"before": 7.0, "kept": 6.0, "broken": 1.0}, "kept_back_bonds": {"to": "Pd", "length_Å": [2.7, 2.743], "ICOHP_eV": [-0.99, -0.93], "ICOBI": [0.199, 0.178]}}, {"atoms": "4 lifted Pd, bonded to 4 Cl of the added atoms", "rise_Å": 2.64, "Bader_charge_e": [-0.02, 0.7], "change_of_Löwdin_charge_e": 0.5, "size_of_the_Hirshfeld_moment_μB": [0.42, 0.03], "back_bonds_an_atom": {"before": 7.0, "kept": 0.0, "broken": 7.0}}], "broken_back_bonds_in_the_cell": 26, "the_cell's_net_and_summed_absolute_moments_μB": {"before": [26.63, 26.7], "after": [25.33, 25.4]}}, "levels_eV": {"work_function_before_and_after": {"r²SCAN+rVV10": [4.75, 6.23], "RPBE": [4.56, 5.91], "rev-vdW-DF2": [5.04, 6.2]}, "its_change": {"r²SCAN+rVV10": 1.48, "RPBE": 1.35, "rev-vdW-DF2": 1.16}}, "other_structures": {"others_that_r²SCAN+rVV10_relaxed_to_within_0.01_to_0.2_eV_a_cell": 1, "some_with_other_sites_or_bonds (which needn't be the next lowest)": [{"r²SCAN+rVV10_energy_above_this_one_eV_a_cell": 0.19, "added_atoms": "6 Cl bonded to 3 Pd, with at least one of those over 0.6 Å above it; 4 Cl bonded to 2 Pd; 2 Cl bonded to 4 Pd, with at least one of those over 0.6 Å above it. Broken bonds of the surface's own: 24."}]}, "structure": {"about": "Relaxed in r²SCAN+rVV10, in Cartesian Å, and without its 40 deepest atoms.", "cell": [[11.004, 0.0, 0.0], [0.0, 7.781, 0.0], [0.0, 0.0, 29.0]], "added": ["Cl 4.21 4.88 15.56", "Cl 9.72 0.99 15.56", "Cl 1.20 3.28 15.27", "Cl 6.70 7.17 15.27", "Cl 6.01 2.85 13.75", "Cl 0.50 6.74 13.75", "Cl 8.49 5.02 13.68", "Cl 2.98 1.13 13.68", "Cl 4.05 5.77 12.55", "Cl 9.55 1.87 12.55", "Cl 6.81 0.04 11.99", "Cl 1.30 3.93 11.99"], "others": ["Pd 0.84 1.10 14.55", "Pd 6.35 4.99 14.55", "Pd 2.70 4.38 13.84", "Pd 8.20 0.49 13.84", "Pd 0.00 7.72 11.62", "Pd 5.51 3.83 11.62", "Pd 2.79 0.06 11.57", "Pd 8.29 3.95 11.57", "Pd 1.41 2.01 10.35", "Pd 6.91 5.90 10.35", "Pd 1.34 5.78 10.31", "Pd 6.84 1.89 10.31", "Pd 9.63 5.84 10.26", "Pd 4.13 1.95 10.26", "Pd 9.63 1.93 10.18", "Pd 4.12 5.82 10.18", "Pd 0.02 7.77 8.92", "Pd 5.52 3.88 8.92", "Pd 8.24 3.91 8.90", "Pd 2.74 0.02 8.90", "Pd 11.00 3.89 8.89", "Pd 5.50 7.78 8.89", "Pd 8.25 7.77 8.89", "Pd 2.75 3.88 8.89"]}, "notes_on_the_results": {"doubts": ["It's magnetic in r²SCAN+rVV10 (25.4 μB over all atoms) but hardly or not at all in RPBE, so that may be r²SCAN's known excess of magnetism.", "In r²SCAN+rVV10 the program warned of: unconfirmed state.", "In RPBE the program warned of: unconfirmed state.", "In rev-vdW-DF2 the program warned of: unconfirmed state.", "Of the starting surface: It's magnetic in r²SCAN+rVV10 (26.7 μB over all atoms) but hardly or not at all in RPBE, so that may be r²SCAN's known excess of magnetism.", "Of the starting surface: In r²SCAN+rVV10 the program warned of: unconfirmed state.", "Of the starting surface: In RPBE the program warned of: unconfirmed state.", "Of the starting surface: In rev-vdW-DF2 the program warned of: unconfirmed state."]}, "run_times": ["r²SCAN+rVV10 relaxation of the starting surface in our DFT code, with other functionals' single points (64 atoms): 3,912 s on 16 vCPUs (AMD EPYC).", "r²SCAN+rVV10 relaxations of a gas in our DFT code, with other functionals' single points, 6 runs (1 to 3 atoms): 29 to 2,171 s each on 8 vCPUs (AMD EPYC).", "relaxations with the treatment undone, on the learned potential PET-MAD-S (1.6): 21 s on 32 vCPUs (AMD EPYC).", "r²SCAN+rVV10 relaxations of the surfaces that products leave behind, in our DFT code, with other functionals' single points, 2 runs (63 to 75 atoms): 1,383 to 3,047 s each on 32 vCPUs (AMD EPYC).", "basin hopping on the learned potentials PET-MAD-XS and PET-MAD-S (1.6), 2 runs (76 atoms): 1,443 to 1,933 s each on 16 vCPUs (AMD EPYC, Intel Xeon).", "random changes to structures, with no calculation: 5 s on 4 vCPUs (AMD EPYC).", "relaxations with a learned potential, and not DFT, 2 runs (76 atoms): 1 to 7 s each on one shared H100.", "r²SCAN+rVV10 relaxations of a coverage's candidates in our DFT code, with other functionals' single points (76 atoms): 8,275 s on 32 vCPUs (AMD EPYC)."]}